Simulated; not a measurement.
{"formula": "RbAgFeCl5", "space_group": "C2/c", "property": "altermagnetism and spin splitting", "method": {"name": "r²SCAN+U+rVV10 (U = 2.5 eV on Fe)", "program": "dft", "known_error": "Its classing of a given order agreed with a second analysis for all 137 antiferromagnets in our tests, so it is as sure as the calculated order and structure."}, "notes": ["These values belong to the calculated collinear order, which may well not be the real one, and another order would have others.", "The remaining notes are on the crystal's structure and ground state.", "In our tests on five chlorides and bromides, the gap in r²SCAN with a U was up to 1.5 eV too narrow.", "r²SCAN+U+rVV10 can choose the wrong magnetic order, or give one to a crystal that really has none."], "values": {"is_altermagnet": false, "largest_spin_moment_within_a_sphere_μB": 3.87}, "structure": {"cell": {"a": 9.058, "b": 12.377, "c": 8.706, "beta": 111.36}, "sites": [["Rb", "4e", 0, 0.3448, 0.25], ["Ag", "4a", 0, 0, 0], ["Fe", "4e", 0, 0.6771, 0.25], ["Cl", "4e", 0, 0.085, 0.25], ["Cl", "8f", 0.1249, 0.2197, 0.6296], ["Cl", "8f", 0.1655, 0.4257, 0.9467]], "relaxed_in": "r²SCAN+U+rVV10 (U = 2.5 eV on Fe)", "starting_structure": "a calculated one from the Alexandria database"}, "ground_state": {"method": "r²SCAN+U+rVV10", "program": "dft", "energy_above_hull_meV_per_atom": 36, "magnetic_order": "antiferromagnetic"}, "notes_on_the_results": {"notes": ["In the calculated order, spins are parallel out to 5.32 Å, and opposed in half of the Fe–Fe pairs at 6.18 Å and in all at 7.55 Å. The real crystal's pattern can be another.", "It isn't an altermagnet, since a translation takes one spin's atoms to the other's, which makes the two spins' bands the same at every k-point. None of the orders that were searched is one."]}}